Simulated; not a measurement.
{"material": "amorphous Si₅₇H₄₃ at 1.769 g/cm³", "nominal_atomic_percent": {"H": 43.0, "Si": 57.0}, "how_its_cells_were_made": "Learned potentials (NEPs) cooled 6 melts of about 144 atoms (starting temperature 2100 to 2400 K) at 4.7 to 320 K/ps, at the stated density. Of several coolings of each, the amorphous one of lowest energy was annealed by the learned potential PET-MAD. The amorphous ones were 6 from NEP89. VASP, in r²SCAN+rVV10 without spin, then relaxed each glass's atoms at 0 K. Springs hindered gas molecules from forming while it was hot. The density is an input. So fast a quench leaves far more dangling bonds than a real film has, and the composition may really crystallise or unmix.", "cells": 6, "density": {"method": "It's an input.", "g_per_cm3": 1.77}, "pressure": {"method": "The static pressure at that density, in r²SCAN+rVV10 by our DFT code.", "known_error": "It was within 1.5 GPa of VASP's in 19 films. It depends on the quench, and isn't a prediction of a deposited film's stress.", "gpa": 1.5}, "thermal_conductivity": {"method": "Calculated by the harmonic theory of Allen and Feldman, in r²SCAN+rVV10 without spin, by our plane-wave PAW DFT code. That relaxed each cell's atoms again at its volume, to 0.003 eV/Å, and found its force constants by perturbation theory, at 500 eV and the k-point (¼, ¼, ¼). They were interpolated to 4×4×4 wavevectors, with the long-ranged forces of the Born charges. Those forces are left out in cells 3 and 5, where the filled and empty levels at that k-point, which may be a defect's, lie within 0.5 eV, and the levels there are smeared by 0.05 eV. A mode's diffusivity sums its couplings to the others by the heat flux, and we gave that sum's delta function a Gaussian's standard deviation of 1.1 meV, which is four spacings of the lower half of the modes. The modes have Bose–Einstein statistics, and the structure is frozen at every temperature. Anharmonicity, the long free paths of sound waves, any electrons' heat and a film's interfaces are left out.", "known_error": "It failed its check, and can read far too low. For 17 films of silicon nitride, silicon and carbon at room temperature, it gave a median 0.7 of the measured value, and 0.4 to 1.0 for eight in ten. It told them apart no better than one constant does. Hydrogenated silicon came out at a third of the measured value, and a bulk diamond-like carbon at under a tenth. Three carbon films read 0.8 to 1.5 at room temperature, and 0.4 to 0.9 at 100 K.", "numerical_tests": "In tests on ten networks' cells, more k-points moved the value at 300 K by 1% or less, and the Born charges' forces by up to 3%. Twice the atoms raised silicon's by 11%. VASP's force constants, with our own sum, agreed within about 1% in one cell.", "at_300_k_w_per_m_k": 0.418, "its_standard_error_over_the_cells": 0.009, "by_cell_at_300_k_w_per_m_k": {"1": 0.432, "2": 0.43, "3": 0.405, "4": 0.446, "5": 0.416, "6": 0.383}, "thermal_diffusivity_at_300_k_mm2_per_s": 0.256, "by_temperature_w_per_m_k": {"100 K": 0.261, "150 K": 0.327, "200 K": 0.37, "250 K": 0.399, "300 K": 0.418, "400 K": 0.442, "500 K": 0.455, "600 K": 0.463}}, "minimum_thermal_conductivity": {"method": "Cahill and Pohl's formula, for comparison, with the speeds of sound from Voigt's averages of VASP's r²SCAN+rVV10 elastic constants. For those a learned potential proposed how the ions follow a strain.", "known_error": "For 17 films, the value at 300 K was a median 0.75 of the measured one, and 0.55 to 1.5 for eight in ten. It told them apart no better than one constant does.", "longitudinal_and_transverse_speeds_km_per_s": [5.61, 3.25], "at_300_k_w_per_m_k": 0.96, "at_high_temperature_w_per_m_k": 1.1}, "thermodynamics": {"method": "Our harmonic sums over the same r²SCAN+rVV10 modes of our DFT code, at constant volume.", "known_error": "They weren't checked against measurements. They leave out anharmonicity, expansion, the glass transition and the configurational entropy.", "heat_capacity_j_per_g_k": {"100 K": 0.348, "150 K": 0.534, "200 K": 0.696, "250 K": 0.826, "300 K": 0.925, "400 K": 1.06, "500 K": 1.15, "600 K": 1.21}, "vibrational_entropy_at_300_k_j_per_k_and_mole_of_atoms": 15.0, "zero_point_energy_mev_per_atom": 124.0}, "vibrations": {"method": "Our sums over the same harmonic r²SCAN+rVV10 modes and Allen–Feldman diffusivities of our DFT code, with the cells pooled. A participation ratio is 1 where all atoms share a mode's energy equally.", "known_error": "They weren't checked against measurements. In four cells of various glasses, VASP's wavenumbers agreed within about 5 cm⁻¹ (root mean square). So small a cell describes the lowest band poorly, and overstates a localised mode's participation ratio.", "columns": ["per cent of the modes", "their mean diffusivity in mm²/s", "per cent of the conductivity at 300 K", "their mean participation ratio at Γ", "per cent of the infrared intensity at Γ, by the Born charges of cells 1, 2, 4 and 6"], "by_wavenumber_per_cm": {"0 to 100": [6.0, 0.743, 28.3, 0.28, 0.1], "100 to 200": [16.9, 0.379, 39.5, 0.33, 1.0], "200 to 300": [7.2, 0.221, 9.1, 0.24, 0.7], "300 to 400": [9.0, 0.198, 9.1, 0.28, 0.8], "400 to 500": [15.9, 0.112, 7.8, 0.26, 2.2], "500 to 600": [10.5, 0.062, 2.4, 0.13, 8.9], "600 to 700": [11.6, 0.094, 3.3, 0.1, 32.1], "700 to 800": [4.1, 0.037, 0.4, 0.04, 7.4], "800 to 900": [2.0, 0.011, 0.0, 0.03, 8.5], "900 to 1000": [2.4, 0.009, 0.0, 0.03, 4.1], "1000 to 1100": [0.1, 0.011, 0.0, 0.01, 1.2], "2000 to 2100": [0.9, 0.001, 0.0, 0.01, 3.9], "2100 to 2200": [9.5, 0.006, 0.0, 0.02, 19.9], "2200 to 2300": [3.8, 0.006, 0.0, 0.02, 5.4]}}, "dielectric_response": {"method": "Perturbation theory in r²SCAN+rVV10 by our DFT code, on a shifted 2×2×2 mesh, with the ions' part from the harmonic modes at Γ. One soft mode can dominate that part in a cell, so these are medians over cells 1, 2, 4 and 6.", "known_error": "These weren't checked against measurements, and defect levels in a quenched cell's gap can inflate them. In 16 cells the electronic constant was a median 7% above that of a method in VASP, and the static one 11%.", "electronic_dielectric_constant": 7.63, "static_dielectric_constant": 8.83, "mean_born_charges_e": {"H": -0.53, "Si": 0.4}}, "run_times": ["r²SCAN+rVV10 relaxation, perturbation theory with a field and Allen–Feldman sums in our DFT code, 4 runs (144 atoms): 2,130 to 2,884 s each on 16 vCPUs (AMD EPYC).", "r²SCAN+rVV10 relaxation, perturbation theory and Allen–Feldman sums in our DFT code, 2 runs (144 to 145 atoms): 2,020 to 2,195 s each on 16 vCPUs (AMD EPYC)."]}